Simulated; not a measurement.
{"formula": "SrAg2Si2", "space_group": "I4/mmm", "property": "Seebeck coefficient against doping and temperature", "of": {"carriers": "electrons"}, "method": {"name": "Boltzmann equation at a constant relaxation time, on HSE06's bands with spin–orbit coupling, as our own script fitted them to its levels and r²SCAN's", "program": "The DFT code and BoltzTraP2 26.3.1", "known_error": "In our tests on five undoped semimetals at 300 K, it had the wrong sign in two, and missed the measured coefficients by 8 to 79 μV/K, while it gave another, Fe₂VAl, a false gap of about 1 eV. In later tests with the DFT code on ScAs and WSi₂, whose bands overlap by over 1 eV, it had the right signs, and missed their small coefficients by up to 7 μV/K. Our only test on a doped crystal whose bands overlap by over 0.1 eV in r²SCAN was Cu₃SbSe₄, which is really a semiconductor, and there it missed measured coefficients by up to 370 μV/K."}, "notes": ["Each mass is that of one parabolic band with as many electrons and the same conductivity or Seebeck coefficient. Those are of the electrons alone, and count the undoped crystal's own among them. The Seebeck mass is null where no such band was found.", "The values without an axis are for grains of all orientations side by side.", "While one sign of carrier conducts, the coefficient depends on how the relaxation time changes with energy, and not on its length. The second set of values has scattering in proportion to the density of states, which in doped crystals missed measurements by more, nearly always falling short, and sometimes had the wrong sign. Among undoped semimetals it had the measured sign in CoSi, NbP, NbAs, TaAs and ScAs, but on r²SCAN's bands not in Fe₂VAl.", "Doping only moves the Fermi level in the static crystal's bands, which is crude at 10²¹ per cm³. Phonon drag and polarons are left out, and whether the crystal can be so doped or so heated isn't calculated."], "caution": "Some of these results are doubtful; see the notes after them.", "values": {"seebeck_coefficient_microvolt_per_K": null}, "structure": {"cell": {"a": 4.386, "c": 10.506}, "sites": [["Sr", "2a", 0, 0, 0], ["Ag", "4d", 0, 0.5, 0.25], ["Si", "4e", 0, 0, 0.3891]], "relaxed_in": "r²SCAN", "starting_structure": "a measured one from the Crystallography Open Database"}, "ground_state": {"method": "r²SCAN", "program": "dft", "energy_above_hull_meV_per_atom": 9, "magnetic_order": "none"}, "notes_on_the_results": {"notes": ["The fit to HSE06's levels misses by more than our check allows. The interpolation misses further points by about 12 meV, which is more than our check allows. So the figures are only a guide, and aren't counted as this crystal's values.", "The bands are r²SCAN's, corrected by a fit to HSE06's own levels at 93 k-points. Near the edges the fit misses a point that is left out of it by about 36 meV, on average.", "The bands have an overlap of 3.72 eV, against an overlap of 3.34 eV in r²SCAN with spin–orbit coupling. A narrow gap or an overlap can change much with the method, and these results with it.", "Within 0.3 eV of their bottom, the conduction bands have minima at the zone-boundary point k = (0.5, 0.5, 0.5) (2 valleys). Here k is in the reciprocal axes of the conventional cell. Valleys with a barrier of under 15 meV between them count as one.", "BoltzTraP2 interpolated the bands from 801 k-points that symmetry leaves distinct, and misses further points in and around the overlap by about 12 meV.", "If the real crystal has a gap, even HSE06 may leave it too narrow or closed, since the structure was relaxed without one, which can move the bonds that set it.", "The undoped crystal's own electrons and holes change the coefficient by 10 μV/K or more up to 10²¹ per cm³ at 300 K, up to 10²¹ at 600 K and up to 10²¹ at 900 K, and the second set's often at heavier doping and lower temperature too. Those values, of which some even have their sign reversed, hang on the overlap, and on giving electrons and holes the same relaxation time.", "The undoped values hang on the overlap, and the coefficient above all on the assumption that electrons and holes have the same relaxation time. At 300, 600 and 900 K the two sets disagree even in its sign, so the bands alone don't settle it.", "No doping that was calculated gives the coefficient the carriers' own sign, so they have no power factor."]}, "run_times": {"this_property": ["r²SCAN+SOC single point with band energies, 10 runs (5 atoms, 512 k-points): from 6 s (bands at 12 k-points) to 23 s (bands at 133 k-points) on 16 vCPUs (AMD EPYC), summing to 2.3 min.", "Gaussian-process model of a hybrid's correction to the bands, 5 runs: 1 s each on 4 vCPUs (Intel Xeon), summing to 5 s.", "HSE06+SOC single point with band energies, 4 runs (5 atoms, 75 k-points, light settings): from 4.0 min (bands at 24 k-points) to 5.2 min (bands at 19 k-points) on 16 vCPUs (AMD EPYC), summing to 18 min.", "BoltzTraP2, band interpolation and Boltzmann transport (5 atoms, 8 bands, 801 irreducible k-points): 30 s on 4 vCPUs (Intel Xeon).", "BoltzTraP2, band interpolation and search for valleys (5 atoms, 8 bands, 801 irreducible k-points): 24 s on 4 vCPUs (Intel Xeon).", "Together these used 5.5 vCPU-hours."]}}